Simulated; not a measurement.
{"formula": "Rh2PtGa2", "space_group": "P-3m1", "property": "electric field gradients and quadrupole couplings", "method": {"name": "r²SCAN", "program": "dft", "known_error": "These runs use's own PAW data, which differ from the ground state's."}, "notes": ["The gradients are for atoms at rest. Vzz is the tensor's principal value of largest size. A coupling is the size of eQVzz/h, for the isotope's tabulated quadrupole moment Q (Stone, IAEA, INDC(NDS)-0833, 2021).", "Spin–orbit coupling is left out, which can move the gradients at and beside Pt. In our tests it moved some heavy elements' by next to nothing, and Bi's in Bi₂Se₃ by over half.", "We haven't compared a gradient at Pt with measurement, so the known error doesn't cover it."], "caution": "Some of these results are doubtful; see the notes after them.", "structure": {"cell": {"a": 4.142, "c": 5.13}, "sites": [["Rh", "2d", "1/3", "2/3", 0.3247], ["Pt", "1a", 0, 0, 0], ["Ga", "2d", "1/3", "2/3", 0.8033]], "relaxed_in": "r²SCAN", "starting_structure": "a calculated one from the Alexandria database"}, "values": {"sites": {"Rh": {"Vzz_1e21_V_per_m2": -0.81, "asymmetry": 0.0}, "Pt": {"Vzz_1e21_V_per_m2": 0.55, "asymmetry": 0.0, "Vzz_axis": "along c"}, "Ga": {"Vzz_1e21_V_per_m2": 1.57, "asymmetry": 0.0, "isotope": "69Ga", "quadrupole_coupling_size_MHz": 6.5, "highest_NQR_line_MHz": 3.25}}}, "ground_state": {"method": "r²SCAN", "program": "dft", "energy_above_hull_meV_per_atom": 83, "magnetic_order": "none"}, "notes_on_the_results": {"notes": ["By Löwdin's projections in the DFT code, Pt's d orbitals hold 9.02 electrons, and dxy + dx²−y² − (dxz + dyz)/2 − dz² is −0.11, with z along the axis of Vzz. These counts move charge from anions to cations, so they compare only between sites with like neighbours, and to about 0.03 electron. A positive imbalance makes Vzz more positive, but uneven p orbitals, which aren't counted, often outweigh it.", "The gradient at Pt is what is left of large parts that cancel.", "At Rh and Ga, a coarser mesh of k-points may change the gradient by up to a quarter, or by 0.04 × 10²¹ V/m² where it is small."]}, "run_times": {"this_property": ["r²SCAN single point with electric field gradients (5 atoms, 6,174 k-points): 55 s on 4 vCPUs (Intel Xeon).", "r²SCAN single point with electric field gradients on a coarser k-mesh as a check (5 atoms, 2,250 k-points): 53 s on 4 vCPUs (Intel Xeon).", "r²SCAN single point (5 atoms, 1,152 k-points): 22 s on 4 vCPUs (Intel Xeon).", "Together these used 8.7 vCPU-minutes."]}}